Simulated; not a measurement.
{"formula": "LiBa2Pb6", "space_group": "Fm-3m", "property": "optical response and colour of a metal", "method": {"name": "r²SCAN", "program": "dft", "known_error": "In our tests on 21 metals, its reflectance near 633 nm missed the measured one by 4 percentage points in the median, but by 19 to 28 in copper, TiN and AuAl₂, and in an earlier test by 38 in VN."}, "notes": ["The spectrum is that of independent particles, without local fields or spin–orbit coupling. The free electrons' damping isn't calculated, but taken as 0.1 eV. The transitions between bands are smeared by 0.1 eV, and their lifetimes, which would smooth peaks and dips, are left out.", "A reflectance is a flat surface's at normal incidence, and the colour is that of its mirror reflection in daylight. They and ε are means over polarisations. The film is free-standing and has that mean ε, and the sunlight is AM1.5G. The sphere is far smaller than the wavelength, and a value for a range is a mean over photon energy.", "The lowest plasmon is taken as the first energy at which ε₁ rises through zero with an ε₂ under 2, or under 5 if that zero is sharp. The strongest peak of energy loss can lie far higher. Over 8 eV ε₁ often grazes zero, so the plasmon can be many eV wide, and another zero could have counted. Its energy hasn't been tested against measurement."], "structure": {"cell": {"a": 10.522}, "sites": [["Li", "4a", 0, 0, 0], ["Ba", "8c", 0.25, 0.25, 0.25], ["Pb", "24e", 0.2803, 0, 0]], "relaxed_in": "r²SCAN", "starting_structure": "a calculated one from the Alexandria database"}, "values": {"unscreened_plasma_energy_of_free_electrons_eV": 2.97, "lowest_plasmon_eV": 10.49, "interband_onset_eV": null, "reflectance_percent": {"450 nm": 67, "550 nm": 67, "633 nm": 65, "650 nm": 65}, "permittivity_at_633_nm": {"ε1": -8.3, "ε2": 30}, "interband_ε2": {"0.5 eV": 29, "0.75 eV": 58, "1 eV": 50, "1.25 eV": 39, "1.5 eV": 35, "2 eV": 29, "3 eV": 9.9, "5 eV": 4.2}, "plasmonic_quality_−ε1/ε2_at_633_nm": 0.27, "colour_CIELAB": {"L*": 85, "a*": -1, "b*": 0, "C*": 1}, "sunlight_absorbed_by_an_opaque_piece_percent": 35, "daylight_through_a_10_nm_film_percent": 17, "absorption_of_a_small_sphere_in_water_um2_per_um3": {"400 to 700 nm": 13, "700 to 1350 nm": 3.7}, "mean_interband_ε2_from_800_to_2500_nm": 43}, "ground_state": {"method": "r²SCAN", "program": "dft", "energy_above_hull_meV_per_atom": 11, "magnetic_order": "none"}, "notes_on_the_results": {"notes": ["The mean ε₁ first rises through zero at 0.45 eV, but with an ε₂ of 42 that is too damped to count as a plasmon. The lowest zero that is sharp, or has little loss, is the plasmon at 10.49 eV.", "Up to 8 eV, the mean ε₂ of the transitions between bands has a local peak of 58 at 0.8 eV. It is already over 1 at 0.3 eV, the lowest energy that is looked at, so no onset is given. A clear window, in which it stays under 1 just above the plasmon, is looked for only where the plasmon lies under 5 eV.", "The absorption of a small sphere of it in water has no strong, clear peak between 0.5 and 5 eV, but rises to 119 μm² per μm³ by 5 eV. The sphere's plasmon needs ε₁ near −3.5 and a small ε₂.", "The remaining notes are on the crystal's structure and ground state.", "Spin–orbit coupling takes the ground state's density of states at the Fermi level from 0.30 to 0.47 per eV per atom."]}, "run_times": {"this_property": ["r²SCAN single point with independent-particle optics (9 atoms, 6×6×6 k-mesh, 142 bands, k·p interpolation between the k-points): 90 s on 4 vCPUs (Intel Xeon)."]}}